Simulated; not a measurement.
{"film": "amorphous InGaZnO₄ (cooled at 270 K/ps)", "defect": "one added H", "method": "Plane-wave PAW DFT in VASP 6.6.1, with the potentials In_d, Ga_d_GW, Zn, O and H, at 450 eV, in a periodic amorphous cell of about 72 metal atoms, made self-consistent at the one k-point (¼, ¼, ¼). Each run begins with a rough one in PBEsol, which in a charged cell gives a BRMIX warning, as it starts from neutral atoms. Every run is a single point at a structure that r²SCAN relaxed in our DFT code, in a cell that a learned potential had quenched. A defect's structure is a minimum from a search about one site. It needn't be the lowest there, nor its charge the stable one. The cell has one defect for about 100 O, and a uniform background cancels any charge. Its O are matched to the perfect film's by the least movement, which also names any vacant site, and a distance from the defect is from the nearest of that site and its H. r²SCAN and LAK are meta-GGAs, and HSE06 is a screened hybrid. A shift is a core electron's binding energy, as XPS sees it, less its element's mean in the perfect cell. An initial-state shift has no hole, and is that of the depth of r²SCAN's 1s level, for the metals too. A shift with the hole comes from the cost in total energy of taking an electron from one atom's O 1s, In 3d, Ga 2p or Zn 2p shell and out of the cell, while the valence electrons relax, without spin, and the atoms and the other core electrons are held. That cost less the 1s level's depth is set against its mean over eight O, or two atoms of that metal, drawn at random from the perfect cell, and the difference is added to the initial-state shift. A defect's cell is aligned with the perfect one on the levels of the half of the atoms that lie furthest from the defect. The atoms described are any hydroxyl's O, the nearest metal to any H on metal and, where electrons are trapped, the nearby metal or pair of metals whose spheres gain most s electrons in r²SCAN. Beside an H, those must also match the metals that hold the electrons in our DFT code. If that leaves no O or no metal, the most changed one is added, which is that within 4 Å whose 1s level the defect moves most, up or down. In, Ga and Zn count as bonded to O within 2.65, 2.35 and 2.5 Å, and to H within 2.45, 2.2 and 2.25, and H to O within 1.3.", "film's_making": "The film is modelled by 8 cubic, periodic and stoichiometric cells of 168 atoms, with no surface and no hydrogen of their own. A learned potential cooled each from a melt, at 270 K/ps from 1,900 to 700 K, at no pressure. r²SCAN relaxed the cells to zero pressure, though a cube keeps a shear stress of about 1 GPa, and aged them: it put a vacancy (neutral, and +2) or a proton at each O, or a hydride beside each metal atom, relaxed, undid that and relaxed again, and kept any form that was over 0.04 eV lower with no O–O or metal–metal bond. A wider search can still find lower ones. A sputtered or ALD film isn't made so, and its structure may differ.", "known_errors": "An initial-state shift can have the wrong sign beside a defect: in our first 450 or so defects, r²SCAN's hole added 0.4 to 1.0 eV at a hydroxyl, and took 0.3 to 1.0 eV from a metal with trapped electrons, 0.2 ± 0.1 from a hydride's metal and 0.1 ± 0.2 from an O beside a vacancy. Beside a charged defect that was alone, with no free carriers, the shifts would be roughly 0.2 eV higher for each positive charge and lower for each negative one, which can be 100% of them, and that isn't added. The few drawn atoms leave the zero of the shifts with a hole unsure by about 0.04 eV, or 8% of a shift of 0.5 eV. In five defects' cells, a cutoff of 600 eV or four k-points moved r²SCAN's shifts by at most 0.01 eV, or 2% of their mean size. Between gases, such shifts were within about 5% of those of PySCF with all electrons, though each metal had only two or three gases. No larger cell was tried, and no second code has repeated a film.", "lab_check": "Against hydroxyls' measured O 1s shifts in eight crystalline hydroxides and oxyhydroxides, r²SCAN's were 14% (0.16 eV) off on average, mostly too small, which passes our bar of 25%. LAK's and HSE06's were 12% off. In amorphous InGaZnO₄, ZnGa₂O₄ and ZnAl₂O₄, seven separations of O 1s from a metal's line, less the same in that metal's own oxide, were 92% (0.23 eV) off in r²SCAN, which misses that bar, though the sources themselves scatter by 0.1 to 0.3 eV. The shifts of metal–metal bonds in GaSe and InSe had the right sign and were 33% too small, but are too few for a test. No shift at a vacancy or a hydride was checked.", "series": "XPS shifts: added H atoms in amorphous InGaZnO₄ (cooled at 270 K/ps)", "cell": {"name": "cell 7, site 73", "atoms_with_no_defect": "In24 Ga24 Zn24 O96", "side_Å": 12.9, "film's_density_g/cm³": 5.75}, "charge": "−1", "hydrogen_is": "a hydroxyl", "atoms_within_4_Å_of_the_defect_or_described_below,_by_their_numbers_in_this_cell,_xyz_in_Å": "H 168: 0.00 0.00 0.00; O 128: -0.77 -0.36 0.55; O 118: 1.42 0.17 -0.63; Ga 39: -0.22 -2.18 0.63; Ga 25: 1.79 1.93 -0.14; O 73: -2.20 0.79 -1.54; In 10: -1.50 1.55 1.88; Ga 34: -0.89 2.21 -1.65; O 158: 1.34 2.03 1.65; O 87: -1.19 2.72 0.22; O 76: 1.26 -2.66 -0.45; Zn 51: 1.65 -0.11 -2.53; In 3: -2.99 -0.56 -0.07; Ga 29: 2.76 -1.39 -0.33; O 149: 0.92 2.76 -1.57; O 106: 0.54 -2.33 2.37; O 89: -0.40 0.43 3.34; Ga 40: -1.59 -0.43 -3.00; O 126: 0.15 -1.29 -3.23; Ga 26: 1.29 1.12 3.27; O 99: -2.62 -1.72 -1.99; O 100: -0.76 1.31 -3.40; O 130: 3.50 -0.62 1.15; O 165: -3.36 0.76 1.49; Zn 69: 0.78 -2.97 -2.37; Ga 24: -2.22 -3.43 0.93", "about_this_form": ["Its H is bonded as at charge +1, and metals nearby trap the two further electrons. Except in Ga-rich films with no In, such forms nearly always lie over their site's form at +1 in HSE06, even with the Fermi level at the conduction edge.", "The film doesn't go back once this defect is undone, so its changes include a lasting rearrangement."], "atoms": [{"line": "O 1s of atom 128", "is": "a hydroxyl's O", "neighbours_(and_how_many_O_each_metal_has)": "Ga at 1.91 Å (3 O), In at 2.31 Å (6 O), In at 2.44 Å (5 O); H at 1.016 Å", "from_the_defect_Å": 1.02, "in_the_perfect_film": "Ga at 1.83 Å (4 O), Ga at 1.86 Å (4 O), In at 2.17 Å (6 O)", "moved_from_there_Å": 1.46, "initial-state_shift_in_r²SCAN_eV": 0.58, "of_which_the_change_from_the_perfect_film_eV": 0.19, "shift_with_the_hole_eV": {"r²SCAN": 1.0, "LAK": 1.12, "HSE06": 1.02}}, {"line": "Ga 2p of atom 39", "is": "a metal with a share of the trapped electrons", "neighbours": "O at 1.89, 1.90 and 1.91 Å; nearest metal Ga at 2.37 Å", "from_the_defect_Å": 2.28, "in_the_perfect_film": "O at 1.83, 1.86, 1.89 and 1.91 Å; nearest metal Ga at 2.84 Å", "moved_from_there_Å": 1.03, "s_electrons_gained_in_r²SCAN": 0.13, "initial-state_shift_in_r²SCAN_eV": 0.39, "of_which_the_change_from_the_perfect_film_eV": -0.24, "shift_with_the_hole_eV": {"r²SCAN": 0.03, "LAK": 0.02, "HSE06": -0.01}}, {"line": "Ga 2p of atom 24", "is": "a metal with a share of the trapped electrons", "neighbours": "O at 1.86, 1.87 and 1.90 Å; nearest metal Ga at 2.37 Å", "from_the_defect_Å": 4.18, "in_the_perfect_film": "O at 1.84, 1.85, 1.86 and 1.87 Å; nearest metal In at 2.95 Å", "moved_from_there_Å": 0.3, "s_electrons_gained_in_r²SCAN": 0.09, "initial-state_shift_in_r²SCAN_eV": -0.05, "of_which_the_change_from_the_perfect_film_eV": -0.35, "shift_with_the_hole_eV": {"r²SCAN": -0.42, "LAK": -0.45, "HSE06": -0.49}}], "other_atoms_within_4_Å": {"columns": "the atom (and its neighbours), its distance from the defect in Å, its initial-state shift in r²SCAN, and the change in that from the perfect film, in eV", "rows": ["O 118 (Ga2Zn) 1.57 -0.10 -0.66", "Ga 25 (4 O) 2.64 -0.02 -0.17", "O 73 (In2Ga2) 2.80 -0.15 -0.16", "In 10 (5 O, was 4 O) 2.86 -0.10 -0.15", "Ga 34 (5 O) 2.90 -0.01 -0.08", "O 158 (Ga2Zn) 2.94 0.06 -0.01", "O 87 (In2Ga) 2.97 -0.66 -0.30", "O 76 (InGa2Zn) 2.98 0.72 0.02", "Zn 51 (4 O) 3.02 -0.19 -0.34", "In 3 (6 O) 3.04 -0.23 0.22", "Ga 29 (5 O, was 4 O) 3.10 -0.09 -0.26", "O 149 (InGa2) 3.31 -0.03 -0.16", "O 106 (In2Ga) 3.37 0.25 -0.01", "O 89 (In2Ga) 3.39 0.17 -0.31", "Ga 40 (5 O) 3.42 0.25 -0.04", "O 126 (InGaZn2) 3.48 0.37 -0.01", "Ga 26 (4 O) 3.69 0.15 -0.08", "O 99 (InGaZn2) 3.71 -0.12 0.11", "O 100 (Ga3) 3.72 -0.23 -0.02", "O 130 (GaZn2) 3.74 -0.51 -0.19", "O 165 (In2Zn) 3.76 -0.74 -0.22", "Zn 69 (4 O) 3.88 0.36 0.03"]}, "initial-state_shifts_in_r²SCAN_of_the_cell's_95_O_other_than_a_hydroxyl's": {"mean_change_from_the_perfect_film_of_the_13_within_4_Å_eV": -0.15, "greatest_eV": {"here": 0.72, "at_the_same_sites_in_the_perfect_film": 0.7}, "number_over_+0.8_eV": {"here": 0, "at_the_same_sites_in_the_perfect_film": 0}}, "rough_addition_to_the_shifts_beside_the_defect_if_it_were_alone,_with_no_background_or_free_carriers,_as_a_point_charge_in_the_film's_calculated_static_permittivity_eV": -0.21, "mean_seconds_for_one_hole_on_16_vCPUs,_with_the_last_two_starting_from_r²SCAN's_orbitals": {"the start in PBEsol": 265, "r²SCAN": 484, "LAK": 562, "HSE06": 3066}, "run_times": ["r²SCAN ground state, with core levels and field gradients, in VASP, 2 runs (168 to 169 atoms): 680 to 871 s each on 16 vCPUs (AMD EPYC).", "single points with a core hole in r²SCAN, then LAK, then HSE06, in VASP, 3 runs (169 atoms): 3,522 to 5,239 s each on 16 vCPUs (AMD EPYC, Intel Xeon).", "LAK ground state, with core levels and field gradients, in VASP (169 atoms): 1,000 s on 16 vCPUs (AMD EPYC).", "HSE06 ground state, with core levels and field gradients, in VASP (169 atoms): 3,030 s on 16 vCPUs (Intel Xeon)."]}